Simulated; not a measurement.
{"series": "A free film of a compound in the phase polar orthorhombic (Pca2₁) with (100) faces, 6 layers of cations thick, in a 1×2 cell, at its crystal's own lattice, bare, doped with 1 × (1 Y for the host's cation and 1 interstitial H) in the cell", "what_changes": "the compound", "about": "These values are gathered from the members' own records, and the series may have further members that aren't given here. A pair of members is compared in the methods that have both. The methods disagree on it if two put it in opposite orders, each by more than any stated margin, and it's otherwise too close to tell if one is within that margin. Signs are counted likewise. A percentage is null where the mean size is within the margin. Agreement between methods doesn't show that they're right.", "quantities": [{"quantity": "the segregation energy from the middle to the top layer, in eV for each atom of the first-named dopant", "methods_and_checks": ["Single points, in VASP unless another code is named, on r²SCAN+rVV10 structures that the learned potential PET-MAD searched, at 0 K with static nuclei. One-shot HSE06 is HSE06's energy and levels on r²SCAN+rVV10's orbitals, without self-consistency. Each member is in the lowest form that was found to keep its phase and its dopants' depth, and their sites in those needn't be alike. r²SCAN+rVV10's segregation energies, against 4 estimated from annealed surfaces (Y in ZrO2 and Al2O3, Ca in MgO and Mg in Al2O3): 143% off on average (our mark is 50%), and 3 are too large in size; 4 of 4 have the right sign. This missed our marks. Their trends across dopants, and the solution energies, are unchecked. A search with twice the effort, from another seed, found a lower form, by over 0.05 eV a cell, in 3 of 35 of the dopants' depths that keep their phase. The largest gain was 1.05 eV a cell, or 70% of their mean solution energy."], "members": [{"member": "HfO2", "note": "Its record lists doubts. With the dopants in the second layer, its H rests on another site than in the like films of ZrO2 and Hf0.5Zr0.5O2, as from theirs it slides on to the face, so no value here counts from there.", "r²SCAN+rVV10": -1.843, "r²SCAN": -1.762, "PBEsol": -1.637, "LDA": -1.681, "one-shot HSE06": -1.739}, {"member": "ZrO2", "note": "Its record lists doubts. With the dopants in the second layer, the H has ended at the top face, so the values there include its own segregation.", "r²SCAN+rVV10": -1.544, "r²SCAN": -1.52, "PBEsol": -1.417, "LDA": -1.448, "one-shot HSE06": -1.607}, {"member": "Hf0.5Zr0.5O2", "note": "Its record lists doubts. With the dopants in the second layer, the H has ended at the top face, so the values there include its own segregation.", "r²SCAN+rVV10": -1.656, "r²SCAN": -1.58, "PBEsol": -1.493, "LDA": -1.548, "one-shot HSE06": -1.595}], "agreement": {"margin": 0.03, "all methods": {"on_each_member's_sign": {"agree": 3, "disagree": 0}, "on_each_pair's_order": {"agree": 2, "disagree": 0, "too_close_to_tell": 1}}, "r²SCAN against r²SCAN+rVV10": {"on_each_member's_sign": {"agree": 3, "disagree": 0}, "on_each_pair's_order": {"agree": 3, "disagree": 0}, "mean_difference": 0.0603, "mean_absolute_difference_as_percent_of_the_mean_size": 3.6, "mean_absolute_difference_in_changes_between_members_as_percent_of_their_mean_size": 19.1}, "PBEsol against r²SCAN+rVV10": {"on_each_member's_sign": {"agree": 3, "disagree": 0}, "on_each_pair's_order": {"agree": 3, "disagree": 0}, "mean_difference": 0.165, "mean_absolute_difference_as_percent_of_the_mean_size": 9.8, "mean_absolute_difference_in_changes_between_members_as_percent_of_their_mean_size": 26.4}, "LDA against r²SCAN+rVV10": {"on_each_member's_sign": {"agree": 3, "disagree": 0}, "on_each_pair's_order": {"agree": 3, "disagree": 0}, "mean_difference": 0.122, "mean_absolute_difference_as_percent_of_the_mean_size": 7.3, "mean_absolute_difference_in_changes_between_members_as_percent_of_their_mean_size": 22.1}, "one-shot HSE06 against r²SCAN+rVV10": {"on_each_member's_sign": {"agree": 3, "disagree": 0}, "on_each_pair's_order": {"agree": 2, "disagree": 0, "too_close_to_tell": 1}, "mean_difference": 0.034, "mean_absolute_difference_as_percent_of_the_mean_size": 4.5, "mean_absolute_difference_in_changes_between_members_as_percent_of_their_mean_size": 55.9}}}, {"quantity": "the segregation energy from the middle to the second layer, in eV for each atom of the first-named dopant", "methods_and_checks": ["Single points, in VASP unless another code is named, on r²SCAN+rVV10 structures that the learned potential PET-MAD searched, at 0 K with static nuclei. One-shot HSE06 is HSE06's energy and levels on r²SCAN+rVV10's orbitals, without self-consistency. Each member is in the lowest form that was found to keep its phase and its dopants' depth, and their sites in those needn't be alike. r²SCAN+rVV10's segregation energies, against 4 estimated from annealed surfaces (Y in ZrO2 and Al2O3, Ca in MgO and Mg in Al2O3): 143% off on average (our mark is 50%), and 3 are too large in size; 4 of 4 have the right sign. This missed our marks. Their trends across dopants, and the solution energies, are unchecked. A search with twice the effort, from another seed, found a lower form, by over 0.05 eV a cell, in 3 of 35 of the dopants' depths that keep their phase. The largest gain was 1.05 eV a cell, or 70% of their mean solution energy."], "members": [{"member": "HfO2", "note": "Its record lists doubts. With the dopants in the second layer, its H rests on another site than in the like films of ZrO2 and Hf0.5Zr0.5O2, as from theirs it slides on to the face, so no value here counts from there."}, {"member": "ZrO2", "note": "Its record lists doubts. With the dopants in the second layer, the H has ended at the top face, so the values there include its own segregation.", "r²SCAN+rVV10": -0.399, "r²SCAN": -0.391, "PBEsol": -0.448, "LDA": -0.514, "one-shot HSE06": -0.473}, {"member": "Hf0.5Zr0.5O2", "note": "Its record lists doubts. With the dopants in the second layer, the H has ended at the top face, so the values there include its own segregation.", "r²SCAN+rVV10": -0.304, "r²SCAN": -0.25, "PBEsol": -0.357, "LDA": -0.485, "one-shot HSE06": -0.289}], "agreement": {"margin": 0.03, "all methods": {"on_each_member's_sign": {"agree": 2, "disagree": 0}, "on_each_pair's_order": {"agree": 0, "disagree": 0, "too_close_to_tell": 1}}, "r²SCAN against r²SCAN+rVV10": {"on_each_member's_sign": {"agree": 2, "disagree": 0}, "on_each_pair's_order": {"agree": 1, "disagree": 0}, "mean_difference": 0.031, "mean_absolute_difference_as_percent_of_the_mean_size": 8.8, "mean_absolute_difference_in_changes_between_members_as_percent_of_their_mean_size": 48.4}, "PBEsol against r²SCAN+rVV10": {"on_each_member's_sign": {"agree": 2, "disagree": 0}, "on_each_pair's_order": {"agree": 1, "disagree": 0}, "mean_difference": -0.051, "mean_absolute_difference_as_percent_of_the_mean_size": 14.5, "mean_absolute_difference_in_changes_between_members_as_percent_of_their_mean_size": 4.2}, "LDA against r²SCAN+rVV10": {"on_each_member's_sign": {"agree": 2, "disagree": 0}, "on_each_pair's_order": {"agree": 0, "disagree": 0, "too_close_to_tell": 1}, "mean_difference": -0.148, "mean_absolute_difference_as_percent_of_the_mean_size": 42.1, "mean_absolute_difference_in_changes_between_members_as_percent_of_their_mean_size": 69.5}, "one-shot HSE06 against r²SCAN+rVV10": {"on_each_member's_sign": {"agree": 2, "disagree": 0}, "on_each_pair's_order": {"agree": 1, "disagree": 0}, "mean_difference": -0.0295, "mean_absolute_difference_as_percent_of_the_mean_size": 12.7, "mean_absolute_difference_in_changes_between_members_as_percent_of_their_mean_size": 93.7}}}, {"quantity": "the segregation energy from the second to the top layer, in eV for each atom of the first-named dopant", "methods_and_checks": ["Single points, in VASP unless another code is named, on r²SCAN+rVV10 structures that the learned potential PET-MAD searched, at 0 K with static nuclei. One-shot HSE06 is HSE06's energy and levels on r²SCAN+rVV10's orbitals, without self-consistency. Each member is in the lowest form that was found to keep its phase and its dopants' depth, and their sites in those needn't be alike. r²SCAN+rVV10's segregation energies, against 4 estimated from annealed surfaces (Y in ZrO2 and Al2O3, Ca in MgO and Mg in Al2O3): 143% off on average (our mark is 50%), and 3 are too large in size; 4 of 4 have the right sign. This missed our marks. Their trends across dopants, and the solution energies, are unchecked. A search with twice the effort, from another seed, found a lower form, by over 0.05 eV a cell, in 3 of 35 of the dopants' depths that keep their phase. The largest gain was 1.05 eV a cell, or 70% of their mean solution energy."], "members": [{"member": "HfO2", "note": "Its record lists doubts. With the dopants in the second layer, its H rests on another site than in the like films of ZrO2 and Hf0.5Zr0.5O2, as from theirs it slides on to the face, so no value here counts from there."}, {"member": "ZrO2", "note": "Its record lists doubts. With the dopants in the second layer, the H has ended at the top face, so the values there include its own segregation.", "r²SCAN+rVV10": -1.145, "r²SCAN": -1.13, "PBEsol": -0.969, "LDA": -0.934, "one-shot HSE06": -1.133}, {"member": "Hf0.5Zr0.5O2", "note": "Its record lists doubts. With the dopants in the second layer, the H has ended at the top face, so the values there include its own segregation.", "r²SCAN+rVV10": -1.351, "r²SCAN": -1.33, "PBEsol": -1.136, "LDA": -1.063, "one-shot HSE06": -1.306}], "agreement": {"margin": 0.03, "all methods": {"on_each_member's_sign": {"agree": 2, "disagree": 0}, "on_each_pair's_order": {"agree": 1, "disagree": 0}}, "r²SCAN against r²SCAN+rVV10": {"on_each_member's_sign": {"agree": 2, "disagree": 0}, "on_each_pair's_order": {"agree": 1, "disagree": 0}, "mean_difference": 0.018, "mean_absolute_difference_as_percent_of_the_mean_size": 1.4, "mean_absolute_difference_in_changes_between_members_as_percent_of_their_mean_size": 2.9}, "PBEsol against r²SCAN+rVV10": {"on_each_member's_sign": {"agree": 2, "disagree": 0}, "on_each_pair's_order": {"agree": 1, "disagree": 0}, "mean_difference": 0.196, "mean_absolute_difference_as_percent_of_the_mean_size": 15.7, "mean_absolute_difference_in_changes_between_members_as_percent_of_their_mean_size": 18.9}, "LDA against r²SCAN+rVV10": {"on_each_member's_sign": {"agree": 2, "disagree": 0}, "on_each_pair's_order": {"agree": 1, "disagree": 0}, "mean_difference": 0.249, "mean_absolute_difference_as_percent_of_the_mean_size": 20.0, "mean_absolute_difference_in_changes_between_members_as_percent_of_their_mean_size": 37.4}, "one-shot HSE06 against r²SCAN+rVV10": {"on_each_member's_sign": {"agree": 2, "disagree": 0}, "on_each_pair's_order": {"agree": 1, "disagree": 0}, "mean_difference": 0.0285, "mean_absolute_difference_as_percent_of_the_mean_size": 2.3, "mean_absolute_difference_in_changes_between_members_as_percent_of_their_mean_size": 16.0}}}, {"quantity": "the solution energy in the middle, against the dopants' and the host's own compounds and free H2O at 0 K, in eV for each atom of the first-named dopant", "methods_and_checks": ["Single points, in VASP unless another code is named, on r²SCAN+rVV10 structures that the learned potential PET-MAD searched, at 0 K with static nuclei. One-shot HSE06 is HSE06's energy and levels on r²SCAN+rVV10's orbitals, without self-consistency. Each member is in the lowest form that was found to keep its phase and its dopants' depth, and their sites in those needn't be alike. r²SCAN+rVV10's segregation energies, against 4 estimated from annealed surfaces (Y in ZrO2 and Al2O3, Ca in MgO and Mg in Al2O3): 143% off on average (our mark is 50%), and 3 are too large in size; 4 of 4 have the right sign. This missed our marks. Their trends across dopants, and the solution energies, are unchecked. A search with twice the effort, from another seed, found a lower form, by over 0.05 eV a cell, in 3 of 35 of the dopants' depths that keep their phase. The largest gain was 1.05 eV a cell, or 70% of their mean solution energy."], "members": [{"member": "HfO2", "note": "Its record lists doubts. With the dopants in the second layer, its H rests on another site than in the like films of ZrO2 and Hf0.5Zr0.5O2, as from theirs it slides on to the face, so no value here counts from there.", "r²SCAN+rVV10": 0.218, "r²SCAN": 0.278, "PBEsol": 0.222, "LDA": -0.042, "one-shot HSE06": 0.345}, {"member": "ZrO2", "note": "Its record lists doubts. With the dopants in the second layer, the H has ended at the top face, so the values there include its own segregation.", "r²SCAN+rVV10": 0.182, "r²SCAN": 0.286, "PBEsol": 0.183, "LDA": -0.1, "one-shot HSE06": 0.384}, {"member": "Hf0.5Zr0.5O2", "note": "Its record lists doubts. With the dopants in the second layer, the H has ended at the top face, so the values there include its own segregation.", "r²SCAN+rVV10": 0.153, "r²SCAN": 0.214, "PBEsol": 0.161, "LDA": -0.08, "one-shot HSE06": 0.282}], "agreement": {"margin": 0.03, "all methods": {"on_each_member's_sign": {"agree": 0, "disagree": 3}, "on_each_pair's_order": {"agree": 1, "disagree": 1, "too_close_to_tell": 1}}, "r²SCAN against r²SCAN+rVV10": {"on_each_member's_sign": {"agree": 3, "disagree": 0}, "on_each_pair's_order": {"agree": 1, "disagree": 0, "too_close_to_tell": 2}, "mean_difference": 0.075, "mean_absolute_difference_as_percent_of_the_mean_size": 40.7, "mean_absolute_difference_in_changes_between_members_as_percent_of_their_mean_size": 67.7}, "PBEsol against r²SCAN+rVV10": {"on_each_member's_sign": {"agree": 3, "disagree": 0}, "on_each_pair's_order": {"agree": 2, "disagree": 0, "too_close_to_tell": 1}, "mean_difference": 0.00433, "mean_absolute_difference_as_percent_of_the_mean_size": 2.4, "mean_absolute_difference_in_changes_between_members_as_percent_of_their_mean_size": 10.8}, "LDA against r²SCAN+rVV10": {"on_each_member's_sign": {"agree": 0, "disagree": 3}, "on_each_pair's_order": {"agree": 2, "disagree": 0, "too_close_to_tell": 1}, "mean_difference": -0.258, "mean_absolute_difference_as_percent_of_the_mean_size": 140.1, "mean_absolute_difference_in_changes_between_members_as_percent_of_their_mean_size": 75.4}, "one-shot HSE06 against r²SCAN+rVV10": {"on_each_member's_sign": {"agree": 3, "disagree": 0}, "on_each_pair's_order": {"agree": 1, "disagree": 1, "too_close_to_tell": 1}, "mean_difference": 0.153, "mean_absolute_difference_as_percent_of_the_mean_size": 82.8, "mean_absolute_difference_in_changes_between_members_as_percent_of_their_mean_size": 115.4}}}, {"quantity": "the solution energy in the top layer, against the dopants' and the host's own compounds and free H2O at 0 K, in eV for each atom of the first-named dopant", "methods_and_checks": ["Single points, in VASP unless another code is named, on r²SCAN+rVV10 structures that the learned potential PET-MAD searched, at 0 K with static nuclei. One-shot HSE06 is HSE06's energy and levels on r²SCAN+rVV10's orbitals, without self-consistency. Each member is in the lowest form that was found to keep its phase and its dopants' depth, and their sites in those needn't be alike. r²SCAN+rVV10's segregation energies, against 4 estimated from annealed surfaces (Y in ZrO2 and Al2O3, Ca in MgO and Mg in Al2O3): 143% off on average (our mark is 50%), and 3 are too large in size; 4 of 4 have the right sign. This missed our marks. Their trends across dopants, and the solution energies, are unchecked. A search with twice the effort, from another seed, found a lower form, by over 0.05 eV a cell, in 3 of 35 of the dopants' depths that keep their phase. The largest gain was 1.05 eV a cell, or 70% of their mean solution energy."], "members": [{"member": "HfO2", "note": "Its record lists doubts. With the dopants in the second layer, its H rests on another site than in the like films of ZrO2 and Hf0.5Zr0.5O2, as from theirs it slides on to the face, so no value here counts from there.", "r²SCAN+rVV10": -1.625, "r²SCAN": -1.484, "PBEsol": -1.415, "LDA": -1.723, "one-shot HSE06": -1.393}, {"member": "ZrO2", "note": "Its record lists doubts. With the dopants in the second layer, the H has ended at the top face, so the values there include its own segregation.", "r²SCAN+rVV10": -1.362, "r²SCAN": -1.235, "PBEsol": -1.235, "LDA": -1.548, "one-shot HSE06": -1.222}, {"member": "Hf0.5Zr0.5O2", "note": "Its record lists doubts. With the dopants in the second layer, the H has ended at the top face, so the values there include its own segregation.", "r²SCAN+rVV10": -1.503, "r²SCAN": -1.366, "PBEsol": -1.332, "LDA": -1.627, "one-shot HSE06": -1.313}], "agreement": {"margin": 0.03, "all methods": {"on_each_member's_sign": {"agree": 3, "disagree": 0}, "on_each_pair's_order": {"agree": 3, "disagree": 0}}, "r²SCAN against r²SCAN+rVV10": {"on_each_member's_sign": {"agree": 3, "disagree": 0}, "on_each_pair's_order": {"agree": 3, "disagree": 0}, "mean_difference": 0.135, "mean_absolute_difference_as_percent_of_the_mean_size": 9.0, "mean_absolute_difference_in_changes_between_members_as_percent_of_their_mean_size": 5.3}, "PBEsol against r²SCAN+rVV10": {"on_each_member's_sign": {"agree": 3, "disagree": 0}, "on_each_pair's_order": {"agree": 3, "disagree": 0}, "mean_difference": 0.169, "mean_absolute_difference_as_percent_of_the_mean_size": 11.3, "mean_absolute_difference_in_changes_between_members_as_percent_of_their_mean_size": 31.6}, "LDA against r²SCAN+rVV10": {"on_each_member's_sign": {"agree": 3, "disagree": 0}, "on_each_pair's_order": {"agree": 3, "disagree": 0}, "mean_difference": -0.136, "mean_absolute_difference_as_percent_of_the_mean_size": 9.1, "mean_absolute_difference_in_changes_between_members_as_percent_of_their_mean_size": 33.5}, "one-shot HSE06 against r²SCAN+rVV10": {"on_each_member's_sign": {"agree": 3, "disagree": 0}, "on_each_pair's_order": {"agree": 3, "disagree": 0}, "mean_difference": 0.187, "mean_absolute_difference_as_percent_of_the_mean_size": 12.5, "mean_absolute_difference_in_changes_between_members_as_percent_of_their_mean_size": 35.0}}}, {"quantity": "the change in the top's vacuum level over the bottom's, with the dopants in the top layer, in eV", "methods_and_checks": ["Single points, in VASP unless another code is named, on r²SCAN+rVV10 structures that the learned potential PET-MAD searched, at 0 K with static nuclei. One-shot HSE06 is HSE06's energy and levels on r²SCAN+rVV10's orbitals, without self-consistency. Each member is in the lowest form that was found to keep its phase and its dopants' depth, and their sites in those needn't be alike. It hasn't been checked against measurements. A search with twice the effort, from another seed, found a lower form, by over 0.05 eV a cell, in 3 of 35 of the dopants' depths that keep their phase. The largest gain was 1.05 eV a cell, or 70% of their mean solution energy. A doped film often has several nearly tied forms, and which is lowest can change the vacuum's step by 1 eV, or as much as its whole size."], "members": [{"member": "HfO2", "note": "Its record lists doubts. With the dopants in the second layer, its H rests on another site than in the like films of ZrO2 and Hf0.5Zr0.5O2, as from theirs it slides on to the face, so no value here counts from there.", "r²SCAN+rVV10": -1.34, "r²SCAN": -1.34, "PBEsol": -1.31, "LDA": -1.33}, {"member": "ZrO2", "note": "Its record lists doubts. With the dopants in the second layer, the H has ended at the top face, so the values there include its own segregation.", "r²SCAN+rVV10": -1.12, "r²SCAN": -1.12, "PBEsol": -1.1, "LDA": -1.12}, {"member": "Hf0.5Zr0.5O2", "note": "Its record lists doubts. With the dopants in the second layer, the H has ended at the top face, so the values there include its own segregation.", "r²SCAN+rVV10": -1.24, "r²SCAN": -1.24, "PBEsol": -1.21, "LDA": -1.23}], "agreement": {"margin": 0.05, "all methods": {"on_each_member's_sign": {"agree": 3, "disagree": 0}, "on_each_pair's_order": {"agree": 3, "disagree": 0}}, "r²SCAN against r²SCAN+rVV10": {"on_each_member's_sign": {"agree": 3, "disagree": 0}, "on_each_pair's_order": {"agree": 3, "disagree": 0}, "mean_difference": 0.0, "mean_absolute_difference_as_percent_of_the_mean_size": 0.0, "mean_absolute_difference_in_changes_between_members_as_percent_of_their_mean_size": 0.0}, "PBEsol against r²SCAN+rVV10": {"on_each_member's_sign": {"agree": 3, "disagree": 0}, "on_each_pair's_order": {"agree": 3, "disagree": 0}, "mean_difference": 0.0267, "mean_absolute_difference_as_percent_of_the_mean_size": 2.2, "mean_absolute_difference_in_changes_between_members_as_percent_of_their_mean_size": 4.5}, "LDA against r²SCAN+rVV10": {"on_each_member's_sign": {"agree": 3, "disagree": 0}, "on_each_pair's_order": {"agree": 3, "disagree": 0}, "mean_difference": 0.00667, "mean_absolute_difference_as_percent_of_the_mean_size": 0.5, "mean_absolute_difference_in_changes_between_members_as_percent_of_their_mean_size": 4.5}}}]}